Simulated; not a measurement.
{"material": "amorphous Hf₅₂Si₃₉Nb₉ oxide", "family": "amorphous high-κ oxides", "design": {"base": "Hf", "second": "Nb", "second_percent": 9, "third": "Si", "third_percent": 39, "fourth": null, "fourth_percent": 0, "nitrogen": 0}, "nominal_atomic_percent": {"Hf": 17.08, "Nb": 2.96, "O": 67.16, "Si": 12.81}, "method": "One cell of this glass, which learned potentials quenched from the melt and DFT then relaxed. One cell's values scatter about the glass's. Springs kept the hot anions from pairing. So fast a quench leaves more disorder than a real glass has, and the composition may really crystallise or unmix. VASP then calculated the cells in r²SCAN+rVV10 at one k-point, without spin. A cell counts as relaxed if no force is over 0.15 eV/Å. A learned potential proposes how the ions follow a strain or a field, and directions in which it slides are pinned. That can leave one cell's modulus a fifth too high. The moduli are Voigt's averages, an upper bound. Neighbours are counted within 1.32 times the cation's usual distance to its three nearest anions, and their means are over the cations. The mean bond length averages each kind of bond's median. The formation energy is from the elements' crystals and molecules, whose runs had their own cutoff and k-meshes, with no correction. The electrons' responses are plain r²SCAN's. The spectrum is of independent electrons on a finer mesh, with the empty bands raised by HSE06's shift. Tauc's line is fitted where α is 30,000 to 200,000 per cm, and no gap is given where it ends well below the cells' lowest transitions. The index is at 633 nm, from ε∞ in a finite field, with that spectrum's dispersion.", "check_against_measurements": {"summary": "Against measurements on dense films and bulk glasses of oxides and oxynitrides, this method's mean error, and its root-mean-square error in a change, were: density 1% low and 5% (45 cases); Young's modulus 18% low and 21% (29 cases); index 1% high and 3% (34 cases); dielectric constant κ 3% low and 37% (76 cases); Tauc gap 13% low and 23% (31 cases, and 1 with no value). Over amorphous materials of all sorts, they were 1% high and 2% for 50 bond lengths, and 1% high and 13% for 53 coordination numbers. No formation energy or thermal conductivity was compared.", "properties": {"density": {"bar": "met", "least_change_taken_as_resolved": "12%"}, "Young's modulus": {"bar": "missed, with an error in a change of 21% (23% among films), against a bar of 11% and 64% for predicting no change", "least_change_taken_as_resolved": "26%"}, "refractive index": {"bar": "missed, with an error in a change of 4.1% among films, against a bar of 3.5% and 19% for predicting no change", "least_change_taken_as_resolved": "7%"}, "dielectric constant κ": {"bar": "missed, with an error in a change of 37% (45% among films), against a bar of 15% and 90% for predicting no change", "least_change_taken_as_resolved": "57%"}, "Tauc gap": {"bar": "missed, with an error in a change of 23%, against a bar of 9% and 39% for predicting no change", "least_change_taken_as_resolved": "26%"}, "mean bond length": {"bar": "missed, with an error in a change of 2.7% among films, against a bar of 2% and 22% for predicting no change", "least_change_taken_as_resolved": "4%"}, "mean coordination number": {"bar": "missed, with an error in a change of 13% (15% among films), against a bar of 10% and 69% for predicting no change", "least_change_taken_as_resolved": "17%"}}}, "atoms_in_the_cell": {"Hf": 17, "Nb": 2, "O": 65, "Si": 13}, "density_g_per_cm3": 6.277, "youngs_modulus_gpa": 97.177, "mean_coordination": 5.406, "mean_bond_length_angstrom": 1.976, "formation_energy_ev_per_atom": -3.314, "bulk_modulus_gpa": 66.526, "shear_modulus_gpa": 38.668, "failures": [], "structure_from_the_learned_potential": {"cubic_cell_side_angstrom": 10.753, "positions_angstrom": {"Hf": [[7.286, 5.699, 7.687], [1.087, 2.459, 1.237], [9.083, 1.178, 2.8], [5.835, 2.617, 7.918], [7.552, 6.554, 0.894], [6.898, 7.078, 4.651], [6.702, 9.828, 3.183], [9.316, 8.847, 6.548], [9.772, 9.964, 0.2], [1.449, 0.26, 4.427], [7.916, 3.516, 10.422], [6.277, 9.224, 7.191], [9.572, 8.463, 3.18], [3.961, 0.069, 1.576], [3.851, 2.945, 3.391], [9.675, 4.472, 3.013], [2.139, 3.448, 6.383]], "Nb": [[6.931, 3.895, 4.659], [3.88, 8.541, 4.783]], "O": [[10.007, 6.59, 2.234], [6.228, 7.478, 8.607], [4.164, 3.509, 9.956], [2.9, 1.315, 0.225], [4.85, 2.086, 1.557], [5.866, 9.158, 5.161], [2.447, 1.132, 2.831], [8.934, 5.367, 6.625], [8.359, 4.692, 1.306], [1.288, 3.095, 10.138], [9.564, 7.723, 8.201], [8.002, 5.482, 3.958], [10.582, 2.598, 2.855], [4.619, 9.745, 3.148], [2.435, 10.283, 8.203], [2.146, 8.961, 3.544], [2.92, 5.194, 7.064], [5.554, 4.016, 3.482], [10.323, 10.519, 3.865], [7.469, 7.594, 6.544], [6.622, 2.772, 6.129], [8.389, 3.015, 3.777], [9.609, 2.973, 9.711], [5.993, 10.589, 1.072], [2.588, 7.392, 5.556], [8.415, 5.837, 9.603], [8.195, 9.005, 4.565], [7.306, 0.772, 3.673], [6.39, 1.817, 9.796], [8.889, 7.936, 0.059], [10.697, 4.876, 4.674], [0.208, 9.636, 9.441], [4.91, 7.143, 4.124], [1.826, 6.927, 1.681], [9.946, 7.393, 5.04], [8.061, 10.57, 10.143], [7.509, 7.659, 2.656], [3.209, 10.506, 5.515], [5.343, 4.7, 8.163], [8.572, 9.941, 2.045], [5.4, 0.467, 7.102], [2.712, 3.935, 4.542], [8.005, 10.105, 7.24], [2.819, 9.321, 0.998], [4.242, 8.682, 6.903], [2.881, 3.557, 1.575], [0.452, 4.56, 1.516], [6.231, 4.964, 10.693], [10.497, 0.892, 1.021], [1.332, 1.767, 5.537], [7.868, 1.861, 1.064], [4.155, 6.335, 9.894], [0.58, 3.636, 7.621], [4.641, 1.6, 4.625], [6.357, 5.433, 5.819], [7.472, 3.708, 8.412], [0.177, 6.452, 10.36], [0.593, 6.289, 6.85], [3.766, 2.28, 6.987], [0.273, 9.915, 6.738], [5.948, 7.68, 0.489], [0.267, 8.973, 1.706], [2.311, 7.61, 8.188], [4.339, 8.971, 9.421], [0.399, 1.232, 8.452]], "Si": [[2.166, 6.576, 6.924], [4.922, 4.933, 9.711], [7.017, 0.756, 0.161], [1.826, 8.538, 1.968], [4.23, 0.962, 6.041], [10.208, 5.906, 5.795], [0.267, 2.783, 8.931], [3.252, 8.906, 8.188], [0.492, 6.14, 1.185], [3.753, 2.67, 0.509], [0.806, 10.472, 8.191], [9.585, 7.004, 9.617], [5.165, 7.631, 9.859]]}}, "structure_relaxed_by_dft": {"cubic_cell_side_angstrom": 10.695, "positions_angstrom": {"Hf": [[7.224, 5.709, 7.677], [1.093, 2.417, 1.209], [9.046, 1.15, 2.791], [5.743, 2.62, 7.913], [7.476, 6.495, 0.904], [6.862, 7.022, 4.64], [6.668, 9.75, 3.171], [9.252, 8.807, 6.495], [9.724, 9.88, 0.194], [1.446, 0.267, 4.38], [7.86, 3.493, 10.399], [6.236, 9.214, 7.175], [9.55, 8.389, 3.171], [3.947, 0.052, 1.558], [3.882, 2.968, 3.302], [9.674, 4.423, 3.042], [2.059, 3.506, 6.247]], "Nb": [[6.927, 3.85, 4.666], [3.859, 8.497, 4.764]], "O": [[10.03, 6.517, 2.27], [6.198, 7.463, 8.615], [4.174, 3.462, 9.808], [2.883, 1.267, 0.18], [4.852, 2.06, 1.484], [5.839, 9.113, 5.141], [2.445, 1.144, 2.779], [8.863, 5.313, 6.619], [8.309, 4.655, 1.356], [1.328, 3.062, 10.04], [9.442, 7.675, 8.175], [8.026, 5.429, 4.0], [10.569, 2.543, 2.863], [4.575, 9.693, 3.142], [2.428, 10.301, 8.147], [2.144, 8.895, 3.499], [2.894, 5.196, 7.019], [5.598, 4.011, 3.429], [10.276, 10.408, 3.833], [7.403, 7.569, 6.532], [6.548, 2.749, 6.122], [8.396, 2.969, 3.796], [9.574, 2.995, 9.71], [5.97, 10.494, 1.08], [2.518, 7.396, 5.541], [8.346, 5.777, 9.598], [8.164, 8.943, 4.555], [7.265, 0.755, 3.667], [6.322, 1.761, 9.746], [8.844, 7.864, 0.103], [0.012, 4.784, 4.742], [0.213, 9.578, 9.363], [4.875, 7.095, 4.102], [1.881, 6.843, 1.648], [9.892, 7.314, 5.017], [8.01, 10.469, 10.072], [7.488, 7.577, 2.666], [3.179, 10.476, 5.474], [5.307, 4.764, 8.099], [8.532, 9.86, 2.033], [5.326, 0.495, 7.072], [2.718, 3.956, 4.425], [7.965, 10.089, 7.183], [2.835, 9.235, 0.945], [4.216, 8.65, 6.868], [2.899, 3.549, 1.486], [0.466, 4.485, 1.5], [6.158, 4.945, 10.665], [10.437, 0.866, 1.005], [1.298, 1.785, 5.471], [7.832, 1.819, 1.063], [4.095, 6.337, 9.873], [0.534, 3.661, 7.552], [4.615, 1.614, 4.555], [6.326, 5.398, 5.799], [7.384, 3.684, 8.411], [0.182, 6.391, 10.304], [0.559, 6.304, 6.885], [3.691, 2.332, 6.897], [0.285, 9.859, 6.669], [5.888, 7.664, 0.546], [0.286, 8.885, 1.667], [2.296, 7.618, 8.188], [4.344, 8.996, 9.376], [0.325, 1.247, 8.363]], "Si": [[2.136, 6.585, 6.922], [4.865, 4.941, 9.647], [6.976, 0.72, 0.156], [1.848, 8.455, 1.926], [4.183, 1.009, 5.984], [10.152, 5.85, 5.815], [0.259, 2.796, 8.865], [3.234, 8.916, 8.156], [0.53, 6.067, 1.177], [3.741, 2.626, 0.428], [0.792, 10.443, 8.122], [9.522, 6.944, 9.583], [5.117, 7.63, 9.85]]}}, "run_times": ["melt and quench on the learned potential PET-MAD-S 1.6 (with VASP's single points, to correct its pressure), 6 runs (97 to 101 atoms): 4,630 to 7,838 s each on 4 vCPUs (AMD EPYC, Intel Xeon).", "r²SCAN+rVV10 relaxation in VASP, 6 runs (97 to 101 atoms): 408 to 1,098 s each on 16 vCPUs (AMD EPYC, Intel Xeon).", "r²SCAN response to a field in VASP, 4 runs (97 to 101 atoms): 1,127 to 2,986 s each on 16 vCPUs (AMD EPYC, Intel Xeon).", "r²SCAN response to a field in VASP (again, by damped steps, as the Born charges had missed their sum rule), 2 runs (97 to 98 atoms): 3,196 to 4,072 s each on 16 vCPUs (AMD EPYC).", "r²SCAN+rVV10 force constants in VASP, 4 runs (97 to 101 atoms): 664 to 1,348 s each on 16 vCPUs (AMD EPYC).", "r²SCAN+rVV10 elastic constants in VASP, 6 runs (97 to 101 atoms): 755 to 2,467 s each on 16 vCPUs (AMD EPYC, Intel Xeon).", "HSE06 levels in VASP, 4 runs (97 to 101 atoms): 130 to 296 s each on 16 vCPUs (AMD EPYC, Intel Xeon).", "r²SCAN optical spectrum in VASP, 4 runs (97 to 101 atoms): 634 to 1,210 s each on 16 vCPUs (AMD EPYC, Intel Xeon)."]}